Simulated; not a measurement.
{"formula": "LiI", "space_group": "Fm-3m", "property": "relaxed structure and ground state", "method": {"name": "MS2", "program": "VASP 6.6.1", "in_general": "The crystal is relaxed with density functional theory in VASP, a plane-wave PAW code, using MS2, a meta-GGA functional, with spin. DFT starts from a learned potential's guess (PET-MAD or PET-OMat) where that lies near the starting structure, and from the starting structure too where the guess goes far. A few collinear magnetic orders are tried wherever a moment survives, and the relaxation keeps the starting symmetry unless such an order lowers it. All this is at 0 K, for perfectly ordered crystals, without zero-point energy, spin–orbit coupling, a Hubbard U or long-range dispersion forces. VASP gives the energies, forces and stresses, and our own optimiser moves the atoms and the cell, with the stress corrected for the finite cutoff. In our tests, runs on one structure settled in states up to 0.17 eV per atom apart, and volumes were up to 8% too small.", "caveats": ["Spin–orbit coupling, which is left out, may narrow this gap. In our tests on 207 iodides, pooled over methods from PBE and r²SCAN to hybrids and G₀W₀, it took 0.2 eV off the gap in the median, and up to 0.5."]}, "values": {"volume_Å3_per_atom": 26.41, "density_g_per_cm3": 4.21, "formation_energy_eV_per_atom": -1.255, "band_gap_eV": 4.83, "least_direct_gap_eV": 5.24, "magnetic_order": "none"}, "structure": {"cell": {"a": 5.956}, "sites": [["Li", "4a", 0, 0, 0], ["I", "4b", 0.5, 0.5, 0.5]], "relaxed_in": "MS2", "starting_structure": "a measured one from the Crystallography Open Database", "before_relaxation": {"space_group": "Fm-3m", "cell": {"a": 6}, "sites": [["Li", "4a", 0, 0, 0], ["I", "4b", 0.5, 0.5, 0.5]]}}, "measured": ["Measured at an unlisted temperature: a = 6.000 Å (Wyckoff, Crystal Structures, volume 1, 1963; COD 9008669). The relaxed volume is 2.2% smaller."], "notes_on_the_results": {"notes": ["Relaxed LiI: space group Fm-3m, 2 atoms in the primitive cell, 26.41 Å³ per atom, 4.21 g/cm³", "Neighbours: Li has 6 I at 2.98 Å [LiI₆ octahedron]. I has 6 Li at 2.98 Å.", "Formation energy: −1.255 eV per atom, from bcc Li (space group Im-3m) and solid I₂ (space group Cmce).", "Magnetism: no moments survive from a start with parallel spins.", "Band gap (MS2): 4.83 eV, indirect, from a point near k = (0.17, 0.17, 0) to X. The least direct gap is 5.24 eV, at Γ. Spin–orbit coupling, which is left out, may narrow this gap. In our tests on 207 iodides, pooled over methods from PBE and r²SCAN to hybrids and G₀W₀, it took 0.2 eV off the gap in the median, and up to 0.5. Here k is in the reciprocal axes of the conventional cell."]}, "run_times": {"this_calculation": ["VASP, MS2 single point, 2 runs (2 atoms): 22 s (5×5×5 k-mesh, spin-polarised, light settings) and 27 s (7×7×7 k-mesh) on 4 vCPUs (AMD EPYC).", "The learned potential PET-OMat, finite-difference Hessian to precondition DFT's relaxation (2 atoms): 8 s on 4 vCPUs (Intel Xeon).", "VASP, MS2 relaxation (2 atoms, 5×5×5 k-mesh, 2 steps): 50 s on 4 vCPUs (AMD EPYC).", "VASP, MS2 single point with band energies (2 atoms, 6×6×6 k-mesh, bands at 61 k-points): 90 s on 4 vCPUs (AMD EPYC).", "Together these used 13 vCPU-minutes."]}}